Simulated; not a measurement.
{"formula": "MgIn2Sn", "space_group": "Cmmm", "property": "band gap", "method": {"name": "HSE06, without phonons or spin–orbit coupling", "program": "dft", "known_error": "In our tests HSE06 closed several narrow gaps, of up to 0.3 eV, and an optical one of 0.75 eV. A zero can also be false where the real crystal has a lower symmetry."}, "notes": ["The remaining notes are on the crystal's structure and ground state.", "r²SCAN puts grey tin, the reference for Sn, about 0.1 eV per atom too far below white tin, the metal (against the real difference in Mehl et al., arXiv:2010.07168). So a metal's formation energy can be about 0.1 eV too high for each Sn atom, as our fit to measured intermetallics also finds, with a wide scatter. That changes its energy above the hull only where elemental Sn is a competing phase."], "caution": "The crystal's structure or ground state is in some doubt; see the notes after the results.", "structure": {"cell": {"a": 6.328, "b": 9.257, "c": 3.401}, "sites": [["Mg", "2a", 0, 0, 0], ["In", "4f", 0.25, 0.25, 0.5], ["Sn", "2b", 0.5, 0, 0]], "relaxed_in": "r²SCAN", "starting_structure": "a calculated one from the Alexandria database"}, "values": {"band_gap_eV": 0.0, "band_gap_with_spin_orbit_eV": null}, "ground_state": {"method": "r²SCAN", "program": "dft", "energy_above_hull_meV_per_atom": 99, "band_gap_eV": 0.0, "band_gap_with_spin_orbit_eV": 0.0, "magnetic_order": "none"}, "notes_on_the_results": {"notes": ["HSE06 with spin–orbit coupling wasn't run, since so plain a metal would have no gap with it either.", "The remaining notes are on the crystal's structure and ground state.", "Another structure of this formula, one from Alexandria in space group P4mm, lies 8 meV per atom below the crystal."]}, "run_times": {"this_property": ["HSE06 single point with band energies (4 atoms, 150 k-points, bands at 8 k-points): 11 s on 16 vCPUs (Intel Xeon)."]}}